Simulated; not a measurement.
{"formula": "La3FeAlS7", "space_group": "P6_3", "property": "lattice thermal conductivity", "of": {"temperature_K": 300}, "method": {"name": "the phonons' Boltzmann equation with three-phonon, four-phonon and isotope scattering but none by spins, and wave-like tunnelling between branches, on forces from r²SCAN", "program": "The DFT code, phono3py 4.13 and FourPhonon 1.3, with our own scripts for the force constants", "known_error": "In our test of r²SCAN near 300 K on 7 crystals with such strongly damped phonons, it was typically a factor of 1.4 from the measured value, and mostly too low. None of those was a metal or a magnet, or held hydrogen."}, "notes": ["The crystal is taken as perfectly ordered, and any mixing of its elements on one kind of site, as in a solid solution, would usually lower the conductivity, and greatly if their masses differ widely.", "The conductivity is a mean over directions, for the perfect lattice as it is at 0 K, whether or not that survives to this temperature.", "The force constants were fitted to the forces in 30 randomly displaced supercells, with Born charges found by perturbation theory with PBEsol+U, on the crystal as relaxed in that, with a U of 3.5 eV on Fe.", "The strongest bonds set the cubic forces' share, which says little of a loosely held atom.", "The carriers' medians are weighted by the heat that each mode carries, and that of the free path needn't be the product of the other two. These medians follow whichever modes still carry the heat, so more scattering can raise them.", "Branches are counted from the lowest at each wavevector.", "The phonons' mesh has 275 wavevectors, and a listed mode's share of the heat is that of all its equivalent wavevectors together. The modes nearest Γ also stand for the longer waves that the mesh misses, so their shares, and those of the lowest frequencies, depend on the mesh.", "Tunnelling between branches is in the conductivity, and is left out of the shares of the heat and of the medians.", "The grains' walls are taken to scatter every phonon. The values by axis within one grain have the bulk crystal's tunnelling.", "An element's sites are numbered in the order in which the structure lists them.", "The heat capacity and the diffusivity too are the vibrations' alone.", "Wavevectors q are in the reciprocal axes of the conventional cell.", "The remaining notes are on the crystal's structure and ground state.", "r²SCAN can choose the wrong magnetic order, or give one to a crystal that really has none."], "caution": "Some of these results are doubtful; see the notes after them.", "structure": {"cell": {"a": 10.193, "c": 6.088}, "sites": [["La", "6c", 0.1406, 0.3738, 0], ["Fe", "2a", 0, 0, 0.2927], ["Al", "2b", "1/3", "2/3", 0.4209], ["S", "2b", "1/3", "2/3", 0.7849], ["S", "6c", 0.0871, 0.2284, 0.5481], ["S", "6c", 0.1014, 0.5815, 0.2764]], "relaxed_in": "r²SCAN", "starting_structure": "a calculated one from the Materials Project"}, "values": {"conductivity_W_per_m_K": 0.93, "conductivity_by_axis_W_per_m_K": {"a": 0.77, "b": 0.77, "c": 1.3}, "isotopically_pure_conductivity_W_per_m_K": 0.94, "conductivity_in_100_nm_grains_W_per_m_K": 0.76, "conductivity_by_axis_within_one_100_nm_grain_W_per_m_K": {"a": 0.66, "b": 0.66, "c": 0.97}, "frequency_below_which_heat_is_carried_in_100_nm_grains_cm-1": {"50%": 41, "90%": 140}, "percent_of_heat_by_the_lowest_three_branches_in_100_nm_grains": 65, "lattice_thermal_diffusivity_mm2_per_s": 0.56, "isochoric_heat_capacity_MJ_per_m3_K": 1.66, "heat_carriers": {"median_free_path_nm": 22, "median_speed_km_per_s": 2.4, "median_lifetime_ps": 6.8, "percent_of_heat_capacity_that_carries_half_the_heat": 0.26}, "frequency_below_which_heat_is_carried_cm-1": {"50%": 33, "90%": 114}, "percent_of_heat_by_frequency_cm-1": {"0 to 20": 14, "20 to 40": 44, "40 to 60": 20, "60 to 80": 8, "80 to 100": 3, "100 to 120": 2, "120 to 140": 2, "140 to 160": 1, "160 to 180": 2, "over 180": 4}, "percent_of_heat_by_branch": {"1": 16, "2": 26, "3": 32, "4": 2, "5": 2, "6": 2, "7 to 72": 19}, "modes_that_carry_the_most_heat": [{"branch": 3, "at": "q = (0, 0, 1/11)", "equivalent_wavevectors": 2, "frequency_cm-1": 22, "speed_km_per_s": 4.3, "lifetime_ps": 55, "percent_of_heat": 11.0}, {"branch": 2, "at": "q = (1/5, 0, 0)", "equivalent_wavevectors": 6, "frequency_cm-1": 21, "speed_km_per_s": 2.6, "lifetime_ps": 27, "percent_of_heat": 9.7}, {"branch": 3, "at": "q = (1/5, 0, 1/11)", "equivalent_wavevectors": 12, "frequency_cm-1": 41, "speed_km_per_s": 4.0, "lifetime_ps": 6.8, "percent_of_heat": 9.0}, {"branch": 3, "at": "q = (1/5, 0, 0)", "equivalent_wavevectors": 6, "frequency_cm-1": 33, "speed_km_per_s": 4.0, "lifetime_ps": 7.8, "percent_of_heat": 6.4}, {"branch": 1, "at": "q = (1/5, 0, 1/11)", "equivalent_wavevectors": 12, "frequency_cm-1": 18, "speed_km_per_s": 2.2, "lifetime_ps": 10, "percent_of_heat": 4.3}, {"branch": 1, "at": "q = (0, 0, 1/11)", "equivalent_wavevectors": 2, "frequency_cm-1": 9, "speed_km_per_s": 2.8, "lifetime_ps": 40, "percent_of_heat": 3.5}, {"branch": 2, "at": "q = (0, 0, 1/11)", "equivalent_wavevectors": 2, "frequency_cm-1": 16, "speed_km_per_s": 2.6, "lifetime_ps": 39, "percent_of_heat": 2.8}, {"branch": 3, "at": "q = (0, 0, 2/11)", "equivalent_wavevectors": 2, "frequency_cm-1": 43, "speed_km_per_s": 4.1, "lifetime_ps": 15, "percent_of_heat": 2.5}], "heat_capacity_weighted_anharmonic_linewidth_percent_of_frequency": 5.1, "cubic_forces_at_classical_thermal_displacements_percent_of_harmonic": 18, "four_phonon_percent_of_heat_carrying_phonons_scattering": 11, "tunnelling_percent_of_conductivity": 30}, "ground_state": {"method": "r²SCAN", "program": "dft", "energy_above_hull_meV_per_atom": 0, "magnetic_order": "antiferromagnetic", "kind_of_order_is_decided_in_this_method": false}, "notes_on_the_results": {"notes": ["The forces are those of the antiferromagnetic state that was calculated, at 0 K. Its spins then have less symmetry than the crystal, so the fit averages the force constants over their domains, and misses the harmonic forces by 1.6%. Heat that the spins carry is left out, and so is their scattering of phonons. That scattering would lower the lattice's part, above all where the spins are disordered. In our test at 300 K, MnF₂, MnO and MnTe, and NiO and Fe₂O₃ with a U, came out at 0.7 to 1.4 times their measured conductivities, but Cr₂O₃ at 3.4 times.", "The conductivity would be 9% higher without four-phonon scattering, and unchanged in the relaxation-time approximation.", "Our own correction for the longest sound waves, which phono3py's mesh samples poorly, gives 12% of the conductivity.", "Tunnelling isn't calculated again for the mean values without four-phonon scattering, with one isotope of each element and in grains, but is held at 0.28 W/(m K).", "By the fitted force constants, the lowest optical mode at Γ is 52 cm⁻¹, moving the atoms mostly perpendicular to c, with 81% of its kinetic energy on La and 16% on S (11% on S2); and the lowest mode of the waves that double the cell, at M, is 28 cm⁻¹, moving the atoms mostly perpendicular to c, with 73% of its kinetic energy on La and 23% on S (12% on S3). Under 40 cm⁻¹ the fit can be off by tens of cm⁻¹, and can hide a weak instability.", "At 300 K its phonons are strongly damped. Heat then also shifts their frequencies, which is left out, and can change the value by a third or more.", "A separate calculation of its harmonic spectrum, by frozen waves, found no imaginary mode at its own wavevectors.", "The remaining notes are on the crystal's structure and ground state.", "The magnetic order is undecided, since the states that were compared may fill their orbitals differently.", "A distortion to a lower symmetry strains the crystal by up to 0.6% and shifts atoms by up to 0.04 Å, which is averaged out in the structure that is given.", "Without a U, the gap in r²SCAN of a compound with moments on an open d shell can be several times too narrow."]}, "run_times": {"this_property": ["Drawing of randomly displaced supercells: 3 s on 4 vCPUs (AMD EPYC).", "r²SCAN single point, 32 runs (spin-polarised): from 3.1 min (192 atoms, 1 k-point) to 21 min (144 atoms, 2×2×2 k-mesh) on 16 vCPUs, summing to 4.6 h.", "r²SCAN single point, 2 runs (240 atoms, 2×2×2 k-mesh, spin-polarised): 31 to 73 min each on 32 vCPUs (Intel Xeon).", "PBEsol+U single point, 4 runs (spin-polarised): from 56 s (24 atoms, 80 k-points) to 1.9 min (48 atoms, 40 k-points) on 16 vCPUs (AMD EPYC), summing to 5.0 min.", "PBEsol+U search for the lowest filling of the orbitals (48 atoms, 4 k-points, spin-polarised, light settings): 5.9 min on 4 vCPUs (AMD EPYC).", "PBEsol+U relaxation (48 atoms, 12 k-points, spin-polarised, 7 steps): 1.9 min on 16 vCPUs (AMD EPYC).", "PBEsol+U single point with band energies, 3 runs (24 atoms, 80 k-points, spin-polarised): from 99 s (bands at 52 k-points) to 2.0 min (bands at 70 k-points) on 16 vCPUs (AMD EPYC), summing to 5.3 min.", "PBEsol+U DFPT permittivity and Born charges with their ground state (24 atoms, 32 k-points, 256-point k-mesh for the field's response in a reduced basis, spin-polarised): 12 min on 32 vCPUs (Intel Xeon).", "phono3py and FourPhonon, phonon Boltzmann transport with three-phonon scattering and randomly sampled four-phonon processes, after a fit of force constants to given forces (24 atoms, 275 three-phonon q-points): 4.3 min on 16 vCPUs (AMD EPYC).", "Together these used 141 vCPU-hours."]}}